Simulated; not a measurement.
{"formula": "Cu2CdSiSe4", "space_group": "Pmn2_1", "property": "surface energy and band edges", "of": {"face": "(1 2 0)", "termination": "CuSe, with CdSe at 0.34 Å and Se at 1.41 Å beneath it as cut"}, "method": {"name": "r²SCAN on a slab, with HSE06 for the band edges that are marked so", "program": "dft", "known_error": "In our tests on ten faces, ionisation energies were on average 0.4 eV off in HSE06 and 0.8 in r²SCAN, and up to 1.1 and 1.7 too low (MgO), and seven faces' affinities 0.3 and 0.4 eV off on average, and up to 0.9 and 1.2; the surface energy is untested."}, "notes": ["The cut isn't flat, but goes round some atoms.", "The cut breaks 7.0 Cu–Se (2.42 to 2.44 Å) and 1.7 Cd–Se (2.68 Å) bonds per nm², for the two new faces together.", "The slab is bare and stoichiometric. A learned potential (PET-OMat) chose its cut and starting positions, from which r²SCAN relaxed it, with its middle held. A reconstruction may have been missed.", "The remaining notes are on the crystal's structure and ground state.", "r²SCAN puts Cu's and Ag's filled d levels too high, so such a compound's gap is typically 0.6 to 1.1 eV too narrow, and can close."], "structure": {"cell": {"a": 8.016, "b": 6.809, "c": 6.569}, "sites": [["Cu", "4b", 0.2521, 0.1755, 0], ["Cd", "2a", 0, 0.6514, 0.0052], ["Si", "2a", 0, 0.3218, 0.5073], ["Se", "2a", 0, 0.2924, 0.1576], ["Se", "2a", 0, 0.6474, 0.6003], ["Se", "4b", 0.2277, 0.1572, 0.635]], "relaxed_in": "r²SCAN", "starting_structure": "a calculated one from the Materials Project", "slab": {"atoms": 96, "thickness_A": 18.8, "surface_cell": {"a": 6.57, "b": 17.42, "gamma": 90.0}}}, "values": {"surface_energy_J_per_m2": 0.24, "ionisation_energy_eV": 4.85, "electron_affinity_eV": 4.06, "ionisation_energy_hse06_eV": 5.44, "electron_affinity_hse06_eV": 3.86, "gap_at_face_eV": 0.8, "tensile_surface_stress_averaged_over_directions_N_per_m": 0.0, "outer_atoms_move_out_from_slab_middle_A": {"Cu": -0.66, "Se": -0.01}}, "ground_state": {"method": "r²SCAN", "program": "dft", "energy_above_hull_meV_per_atom": 0, "magnetic_order": "none"}, "run_times": {"this_property": ["The learned potential PET-OMat, first guess at the structure, which DFT may not use (16 atoms): 11 s on 4 vCPUs (AMD EPYC).", "The learned potential PET-OMat, screening and relaxations of candidate slabs, 3 runs (at most 128 atoms): from 63 s (1 face) to 5.0 min (14 faces) on 16 vCPUs, summing to 9.4 min.", "r²SCAN relaxation in a fixed cell, 6 runs (cell with vacuum): from 35 s (32 atoms, 12 k-points, 4 steps) to 3.2 min (96 atoms, 8 k-points, 5 steps) on 16 vCPUs (AMD EPYC), summing to 10 min.", "r²SCAN single point, 7 runs (cell with vacuum): from 28 s (32 atoms, 15 k-points) to 2.7 min (96 atoms, 10 k-points) on 16 vCPUs (AMD EPYC), summing to 7.5 min.", "r²SCAN single point, 5 runs: from 41 s (16 atoms, 100 k-points) to 66 s (16 atoms, 110 k-points) on 4 vCPUs (AMD EPYC), summing to 4.4 min.", "r²SCAN single point with band energies, 3 runs (cell with vacuum): from 79 s (48 atoms, 20 k-points, bands at 16 k-points) to 6.3 min (96 atoms, 10 k-points, bands at 14 k-points) on 16 vCPUs (AMD EPYC), summing to 9.2 min.", "r²SCAN single point with band energies (16 atoms, 54 k-points, bands at 1 k-point): 29 s on 4 vCPUs (AMD EPYC).", "HSE06 single point with band energies (16 atoms, 54 k-points, bands at 1 k-point): 76 s on 16 vCPUs (AMD EPYC).", "HSE06 single point, 2 runs (32 atoms, 6 k-points, cell with vacuum): 8.6 to 34 min each on 16 vCPUs (AMD EPYC).", "HSE06 single point (64 atoms, 3 k-points, cell with vacuum): 3.1 h on 32 vCPUs (AMD EPYC).", "Together these used 122 vCPU-hours.", "These runs were for 3 cuts of its faces together."]}}